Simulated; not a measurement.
{"formula": "Fe2AuAl3", "space_group": "P4/mmm", "property": "plasma frequency and Fermi velocity", "method": {"name": "r²SCAN", "program": "The DFT code and BoltzTraP2 26.3.1", "known_error": "In our tests on 28 metals, its plasma frequencies missed the measured ones by 13% in the median and were mostly too high, most of all in the magnets Fe and FeSn, at 1.7 and 2.6 times the measured."}, "notes": ["BoltzTraP2 interpolated the bands from 312 irreducible k-points. The sums over the Fermi surface are at 300 K, without spin–orbit coupling. The plasma frequency is Drude's, unscreened. All electrons are taken to have one mean free path λ, which isn't calculated. Correlations that make electrons heavier are left out.", "These are the figures of the magnetic order that is given, and can change much with that order.", "The remaining notes are on the crystal's structure and ground state.", "r²SCAN puts the magnetic metals Cr, Fe and Co too low in energy beside many of their compounds, so one that has been made can seem unstable, most of all where that element is among its competing phases.", "r²SCAN can give a metal moments that are too large, or that the real one lacks, and can choose the wrong order."], "structure": {"cell": {"a": 2.972, "c": 9.06}, "sites": [["Fe", "2g", 0, 0, 0.34], ["Au", "1a", 0, 0, 0], ["Al", "1d", 0.5, 0.5, 0.5], ["Al", "2h", 0.5, 0.5, 0.1982]], "relaxed_in": "r²SCAN", "starting_structure": "a calculated one from the Alexandria database"}, "values": {"plasma_frequency_eV": 3.44, "rms_fermi_velocity_1e5_m_per_s": 3.57, "resistivity_times_mean_free_path_1e-16_ohm_m2": 16.2, "lowest_plasma_frequency_eV": 2.03, "highest_plasma_frequency_eV": 3.96, "resistivity_times_mean_free_path_along_best_axis_1e-16_ohm_m2": 12.1, "resistivity_times_mean_free_path_along_worst_axis_1e-16_ohm_m2": 48.9}, "ground_state": {"method": "r²SCAN", "program": "dft", "energy_above_hull_meV_per_atom": 119, "magnetic_order": "antiferromagnetic"}, "notes_on_the_results": {"notes": ["The plasma frequency is 3.96 eV in the ab plane and 2.03 along c, with a root mean square of 3.44. On their own k-mesh, these sums have 0.47 states per eV and atom at the Fermi level.", "The resistivity times λ is 12.1 × 10⁻¹⁶ Ω m² in the ab plane and 48.9 along c, with a harmonic mean of 16.2."]}, "run_times": {"this_property": ["r²SCAN single point with band energies, 5 runs (12 atoms, 576 k-points, spin-polarised): from 14 s (bands at 60 k-points) to 38 s (bands at 320 k-points) on 16 vCPUs (AMD EPYC), summing to 2.1 min.", "BoltzTraP2, band interpolation and Boltzmann transport, 3 runs (12 atoms, 16 bands): from 7 s (126 irreducible k-points) to 11 s (312 irreducible k-points) on 4 vCPUs, summing to 28 s.", "Together these used 36 vCPU-minutes."]}}